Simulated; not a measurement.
{"formula": "PtO2", "space_group": "Pa-3", "property": "infrared spectrum", "method": {"name": "r²SCAN, from the harmonic vibrations at Γ and the Born charges", "program": "dft", "known_error": "In our tests of r²SCAN on 200 measured infrared and Raman lines of 41 crystals, half of the frequencies were within 1.6% and nine in ten within 7%, soft ones worst, but no intensity was compared with a measurement."}, "notes": ["By symmetry, the optical modes are Ag + Eg + 3Tg, seen in Raman spectra alone; 5Tu, seen in infrared spectra alone; and 2Au + 2Eu, seen in neither.", "Only a few kinds of bond are examined in naming a mode's motion, so it may also stretch others.", "The lines are at their harmonic, transverse frequencies. Stability away from Γ wasn't calculated. Intensities are areas, averaged over directions and for a mole of the formula as it's written. A relative one has the largest as 100, and is null where symmetry forbids the line. Only the main shares of the kinetic energy are given.", "The remaining notes are on the crystal's structure and ground state.", "A real form can lie above another if it is made at high pressure or temperature. DFT can also misrank two forms, as r²SCAN puts rutile above anatase, and hcp Co above bcc."], "caution": "Some of these results are doubtful; see the notes after them.", "structure": {"cell": {"a": 4.919}, "sites": [["Pt", "4a", 0, 0, 0], ["O", "8c", 0.3443, 0.3443, 0.3443]], "relaxed_in": "r²SCAN", "starting_structure": "a calculated one from the Materials Project"}, "values": {"infrared_active_lines": 5, "strongest_line_cm-1": null}, "ground_state": {"method": "r²SCAN", "program": "dft", "energy_above_hull_meV_per_atom": 54, "magnetic_order": "none"}, "notes_on_the_results": {"notes": ["In r²SCAN the gap is only 0.08 eV, under our limit of 0.1 eV, below which the response to a field may not be converged. So the spectrum's numbers are only as calculated, and none but the number of lines counts as a value.", "The Born charges, as means over directions and each element's atoms, are 2.63 for Pt and −1.32 for O. A line's dipole needn't follow from the mean Born charges, since their principal values run from 0.27 to 3.81 for Pt and from −1.56 to −0.83 for O. A flat surface's strongest phonon polariton, at which the permittivity is −1, lies at 715 cm⁻¹.", "The highest longitudinal wave lies at 716 cm⁻¹.", "Spin–orbit coupling closes the gap in r²SCAN, so these values, which leave it out, may be far off.", "The remaining notes are on the crystal's structure and ground state.", "The crystal lies 54 meV per atom above another structure of this formula, a measured one (COD 1530633) in space group Pnnm.", "In r²SCAN, a gap as narrow as this crystal's is often half the real one, or less.", "Spin–orbit coupling takes the ground state's density of states at the Fermi level from 0.00 to 0.08 per eV per atom."]}, "run_times": {"this_property": ["r²SCAN DFPT Γ-point phonons, permittivity and Born charges with their ground state (12 atoms, 432 k-points, further k-points of its own for the field's response): 68 s on 16 vCPUs (AMD EPYC)."]}}